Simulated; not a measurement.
{"formula": "LiBaAs", "space_group": "P-6m2", "property": "dielectric response", "method": {"name": "r²SCAN perturbation theory for the field, and r²SCAN+rVV10 finite displacements for the vibrations, at 0 K", "program": "dft", "known_error": "In our tests against measurements, in r²SCAN, electronic permittivities of main-group and closed-shell compounds were typically 4% too high (65 crystals), and static ones under 20 were 4% off (85, mostly measured at room temperature)."}, "notes": ["In our tests on crystals that have gaps under 1.5 eV and no Pb or Bi, the electronic permittivity was up to 40% off.", "The indices and the reflectance, at normal incidence, hold well below the gap and above the vibrations, and the polarisability is by Clausius and Mossotti's relation. A single permittivity is a mean over directions, and the single index and the reflectance follow from the mean electronic permittivity. The principal indices are listed lowest first, and the birefringence is their spread.", "Tensors have x along a and y in the plane of a and b, and a Born tensor is that of the atom at its site's listed position, with a row for each direction of the field.", "The listed frequencies are harmonic, at Γ and transverse, with each degenerate set given once. Stability away from Γ wasn't calculated.", "The static permittivity is for a cell that keeps its shape, so it leaves out any part from a piezoelectric strain.", "The remaining notes are on the crystal's structure and ground state.", "A real form can lie above another if it is made at high pressure or temperature. DFT can also misrank two forms, as r²SCAN puts rutile above anatase, and hcp Co above bcc."], "caution": "Some of these results are doubtful; see the notes after them.", "structure": {"cell": {"a": 4.506, "c": 4.571}, "sites": [["Li", "1a", 0, 0, 0], ["Ba", "1d", "1/3", "2/3", 0.5], ["As", "1e", "2/3", "1/3", 0]], "relaxed_in": "r²SCAN+rVV10", "starting_structure": "a calculated one from the Materials Project"}, "values": {"static_permittivity": 19.5, "electronic_permittivity": 8.09, "ionic_permittivity": 11.4, "refractive_index": 2.84, "principal_refractive_indices": [2.704, 2.704, 3.107], "birefringence": 0.403, "reflectance_below_the_gap": 0.23, "electronic_polarisability_Å3_per_formula_unit": 13.5, "static_permittivity_tensor": [[13.6, 0, 0], [0, 13.6, 0], [0, 0, 31.1]], "electronic_permittivity_tensor": [[7.31, 0, 0], [0, 7.31, 0], [0, 0, 9.65]], "born_charges_e": [{"site": "Li", "mean": 0.76, "tensor": [[1.0, 0, 0], [0, 1.0, 0], [0, 0, 0.28]]}, {"site": "Ba", "mean": 2.5, "tensor": [[2.06, 0, 0], [0, 2.06, 0], [0, 0, 3.39]]}, {"site": "As", "mean": -3.26, "tensor": [[-3.06, 0, 0], [0, -3.06, 0], [0, 0, -3.67]]}], "infrared_active_frequencies_cm-1": [87, 109, 314, 360], "permittivity_that_each_adds": [7.14, 3.61, 0.02, 0.61], "other_optical_frequencies_cm-1": [], "highest_polar_longitudinal_frequency_cm-1": 383}, "ground_state": {"method": "r²SCAN+rVV10", "program": "dft", "energy_above_hull_meV_per_atom": 44, "magnetic_order": "none"}, "notes_on_the_results": {"notes": ["The least direct gap is only 0.95 eV in r²SCAN+rVV10, whose gaps are usually too narrow, so the electronic permittivity and the figures that grow with it may be too large. In our tests r²SCAN's ε∞ was 7% above measurement in GaAs, but 29% in Cu₂O, whose band edge has d states.", "Of the 11.4 that the ions add to the mean permittivity, 7.14 comes from the vibration at 87 cm⁻¹ (kinetic energy 65% As and 35% Ba) and 3.61 from that at 109 cm⁻¹ (61% As and 37% Ba). The polar vibrations' mean frequency, weighted by what each adds and taken over inverse squares, is 95 cm⁻¹.", "The lowest optical vibration's kinetic energy is 65% As and 35% Ba, and the highest one's 95% Li.", "The remaining notes are on the crystal's structure and ground state.", "The crystal lies 44 meV per atom above another structure of this formula, one built by analogy with a form of LiBaP, in space group P6_3/mmc.", "At its size, the gap in r²SCAN+rVV10 is typically 20 to 40% too narrow, by our tests, and can be under half the real one."]}, "run_times": {"this_property": ["r²SCAN+rVV10 finite-difference Γ-point phonons with their ground state (3 atoms, 7×7×7 k-mesh): 45 s on 4 vCPUs (AMD EPYC).", "r²SCAN DFPT permittivity and Born charges with their ground state (3 atoms, 7×7×7 k-mesh, further k-points of its own for the field's response): 51 s on 4 vCPUs (AMD EPYC).", "Together these used 6.4 vCPU-minutes."]}}